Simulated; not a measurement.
{"formula": "La2Zn6Ga3", "space_group": "P-62m", "property": "orbital make-up of the electronic states", "method": {"name": "r²SCAN, with Löwdin's projections of the states", "program": "our DFT code", "known_error": "In our tests on 61 crystals, our DFT code and VASP agreed within 0.05 eV on a centre and 1 point on a share nine times in ten, but another choice of orbitals often changes a share by 10 to 60% of itself, and typically moves a centre by 0.1 eV, or by 0.3 for an early metal's d and 0.7 for a metal's p."}, "notes": ["Our DFT code projects the states on free atoms' orbitals, made orthogonal by Löwdin's method, and our own script averages over energy, so counts and shares are approximate.", "A shell's centre is the mean energy of the middle 80% of its filled states, over all its element's atoms, and its marks are the means around their 10% and 90% points. Its count includes its share of the bonds, so a formally empty shell has one too.", "In our tests against measurement (in arXiv:1505.05245 and arXiv:2007.11150), r²SCAN put the d states of Zn and Cd 1.6 to 3.2 eV too high.", "Energies are from the Fermi level, and states are counted down to −12 eV, or −17 for La 5d, Zn 3d, Ga 4s and Ga 4p. A shell may have gaps between its marks, so its centre is a mean and needn't be a level. Weight in a distant band can pull a mark far out, and the centre too.", "Densities of states are of both spins, and are converged to about 5%, except beside narrow peaks and in dips. Those at the Fermi level are averaged over about 0.1 eV, so beside a steep edge they take in its tail.", "The rest of the states lies in shells that aren't named, such as most elements' outer s, or in no orbital, as between the atoms. Most metals' empty p shells aren't projected on, so their neighbours' counts and shares take in part of that weight.", "The d shell of La is wide enough to take in part of the neighbours' states, so its weight in the filled states and at the Fermi level can be too high.", "The f shell of La is empty in the free atom, so its count is mixed in from other states, and its weight in the filled states and at the Fermi level depends much on the projection."], "structure": {"cell": {"a": 7.689, "c": 4.197}, "sites": [["La", "2c", "1/3", "2/3", 0], ["Zn", "3f", 0.1886, 0, 0], ["Zn", "3g", 0.7066, 0, 0.5], ["Ga", "3g", 0.3687, 0, 0.5]], "relaxed_in": "r²SCAN", "starting_structure": "a calculated one from the Alexandria database"}, "values": {"filled_shells": {"La 5d": {"electrons_per_atom": 2.5, "centre_eV": -2.17, "lower_mark_eV": -6.6, "upper_mark_eV": -0.3}, "La 4f": {"electrons_per_atom": 0.2, "centre_eV": -1.37, "lower_mark_eV": -4.7, "upper_mark_eV": -0.2}, "Zn 3d": {"electrons_per_atom": 10.0, "centre_eV": -7.34, "lower_mark_eV": -7.8, "upper_mark_eV": -6.9}, "Ga 4s": {"electrons_per_atom": 1.4, "centre_eV": -6.49, "lower_mark_eV": -8.6, "upper_mark_eV": -2.7}, "Ga 4p": {"electrons_per_atom": 3.0, "centre_eV": -2.29, "lower_mark_eV": -6.1, "upper_mark_eV": -0.4}}, "states_at_the_fermi_level_per_eV_per_atom": 0.48, "mean_states_per_eV_per_atom_in_ranges_from_the_fermi_level": {"−1.5 to 0 eV": 0.54, "−0.3 to 0 eV": 0.46, "0 to 0.3 eV": 0.46, "0 to 1.5 eV": 0.28}, "shares_at_the_fermi_level_percent": {"Ga 4p": 36, "La 5d": 34, "La 4f": 5, "Zn 3d": 2, "Ga 4s": 1, "the rest": 22}, "states_at_the_fermi_level_per_eV_per_atom_of_its_element": {"La 5d": 0.91, "La 4f": 0.12, "Zn 3d": 0.016, "Ga 4s": 0.019, "Ga 4p": 0.64}}, "ground_state": {"method": "r²SCAN", "program": "our DFT code", "energy_above_hull_meV_per_atom": 73, "magnetic_order": "none"}, "notes_on_the_results": {"notes": ["Within 1.5 eV of the Fermi level the density of states, per eV and atom and averaged over about 0.1 eV, is highest (0.65) at −1.35 eV. It stays above half of that from −1.68 to +0.33 eV, which reaches beyond those 1.5 eV. Within 1.5 eV of the Fermi level it is lowest (0.12) at +0.85 eV."]}, "run_times": {"this_property": ["Our DFT code, r²SCAN single point with density of states (11 atoms, 324 k-points, 1,600-point k-mesh for the density of states): 29 s on 16 vCPUs (AMD EPYC)."]}}